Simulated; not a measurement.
{"formula": "SrRuOsP2", "space_group": "I-4m2", "property": "band gap", "method": {"name": "HSE06, without phonons or spin–orbit coupling, but for the values that name the coupling", "program": "dft", "known_error": "In our tests HSE06 closed several narrow gaps, of up to 0.3 eV, and an optical one of 0.75 eV. A zero can also be false where the real crystal has a lower symmetry."}, "structure": {"cell": {"a": 4.045, "c": 11.337}, "sites": [["Sr", "2a", 0, 0, 0], ["Ru", "2c", 0, 0.5, 0.25], ["Os", "2d", 0, 0.5, 0.75], ["P", "4e", 0, 0, 0.35]], "relaxed_in": "r²SCAN", "starting_structure": "a calculated one from the Alexandria database"}, "values": {"band_gap_eV": 0.0, "band_gap_with_spin_orbit_eV": 0.0}, "ground_state": {"method": "r²SCAN", "program": "dft", "energy_above_hull_meV_per_atom": 0, "band_gap_eV": 0.0, "band_gap_with_spin_orbit_eV": 0.0, "magnetic_order": "none"}, "notes_on_the_results": {"notes": ["When HSE06 is made self-consistent with spin–orbit coupling, there is still no gap."]}, "run_times": {"this_property": ["HSE06 single point with band energies (5 atoms, 147 k-points, bands at 5 k-points): 14 s on 16 vCPUs (Intel Xeon).", "r²SCAN+SOC single point with band energies (5 atoms, 256 k-points, with a search for the band edges over many further k-points): 15 s on 16 vCPUs (Intel Xeon).", "HSE06+SOC single point with band energies (5 atoms, 147 k-points, bands at 4 k-points): 2.0 min on 16 vCPUs (Intel Xeon).", "Together these used 39 vCPU-minutes."]}}